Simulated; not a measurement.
{"step": "HCOOH* → HCOO* + H*", "covered_by": "CH2CHCHCH2*, 2 in the cell, or 2.0 a nm²", "face": "Ru(0001)", "about": "Part of a network of reactions for the thermal atomic layer deposition of Ru on itself. The slab was cut from the crystal at rev-vdW-DF2's lattice (a = 2.711, c = 4.276 Å), and is 6.4 Å thick, with its lowest 50% of atoms held. In rev-vdW-DF2's tests of this slab with Cl, CO and an adatom, a finer k-mesh than the energies' moved an energy of adsorption by up to 0.01 eV (0.5%), a wider cell (where the site was the same) by 0.01 eV (0.6%), and more held layers by 0.07 eV (3.3%), where the percentages are of those energies' mean size.", "method": "Plane-wave PAW DFT in our DFT code. rev-vdW-DF2 made the structures and vibrations, from starts that learned potentials proposed, and r²SCAN+rVV10, optB88-vdW and RPBE are single points on those structures. optB88-vdW is close kin to rev-vdW-DF2, so their agreement shows little. RPBE has no dispersion, so it binds large fragments too weakly, to the slab and to each other. A star marks what is adsorbed. Energies are electronic, with no zero-point energy unless they say so. PET-MAD ran with D3 dispersion. The slab is Ru64, with its lowest 32 atoms held, in a cell of 1.02 nm² by 25 Å, with a dipole correction. Its k-mesh is 2×2 shifted for structures and 3×3 shifted for energies, which are extrapolated from a Gaussian smearing of 0.2 eV. Each energy had a search for lower electronic states. rev-vdW-DF2's also tested for a magnet, and the other methods have spin only where it found one. In a bond or a structure the slab's atoms are marked (s) and the layer's (l), and z is from the slab's highest atom under the layer alone. Atoms count as bonded within 1.22 times the sum of their covalent radii plus 0.1 Å, and hollows of different stacking aren't told apart. Wavenumbers are with the slab held still, so by the reduced mass the stretch of a bond to one of its atoms is too low, by up to about half where that atom is much the lighter. The layer is held still too, so the stretch of a heavy atom's bond to one of its light atoms can be several times too low. The layer's copies are spectators, and whatever the equation names is added to them. Every structure has that same count, which stay whole on the slab but are arranged anew, and its energy is taken against the layer alone, as its own search arranged it, which needn't be the lowest way. What is added can squeeze the spectators into the rest of a small cell, which can cost more than on a wide face at this coverage. Only a metal atom that is added, bare or in a complex, may bond to spectators, and not if one of its ligands is their like. Any other bond to one counts as another species, and so as another step. Whether such a layer would form, or last at a process's temperature, isn't tested here. Each reactant and product is at its lowest found, in a cell of its own with the whole layer.", "the_layer_alone_in_rev-vdW-DF2": {"copies_by_their_bonds": {"C to 1 Ru (×2); C to 2 Ru; C to 3 Ru": 2}}, "search": "The learned potential PET-MAD began 18 scans and 40 guesses with the bonds half made, tried tops in 64 further arrangements of the spectators, and refined the lowest. DFT tried 3 of its lowest paths, and a lower one may exist. Moves between sites, of the spectators too, are taken to be faster than the step.", "known_errors": ["Against 15 barriers of small molecules on Ru, Rh, Ir and NiAl, derived from measurements (three are those of functionals that match molecular beams, one of them RPBE), the mean absolute error was 0.41 eV (46% of the mean size) in rev-vdW-DF2, 0.50 (55%) in r²SCAN+rVV10, 0.35 (39%) in optB88-vdW and 0.16 (18%) in RPBE. On average rev-vdW-DF2 put the 7 from the gas 0.56 eV (77%) too low, the 5 splittings on the surface 0.29 eV (31%) too low and the 3 recombinations 0.28 eV (22%) too high. In rev-vdW-DF2, 29 differences between them of over 0.2 eV (0.87 on average) were 58% off, and 86% had the right sign. So rev-vdW-DF2 missed our pass mark (0.2 eV and 25%, with differences under 50% off and 85% right in sign). RPBE met it. Trends between faces are barely tested. No measured case had a halogen, a precursor or a large ligand, or was on Mo or a silicide.", "That check is of clean faces. Among spectators only two values were checked, water's binding among O on Ru and CO's barrier to burning among O on Rh (with 0.44 of a layer, against the measured 0.5), and the mean absolute error was 0.18 eV (20% of the mean size) in rev-vdW-DF2, 0.33 (37%) in r²SCAN+rVV10, 0.18 (21%) in optB88-vdW and 0.27 (30%) in RPBE. These are too few for a pass.", "A lower arrangement may exist. A fragment that is no step's reactant has seldom had such a start.", "Of 161 random states and tops on covered faces, a search twice as long from another seed found one lower by over 0.1 eV for 29 (18%), by 1.12 eV at most, and only a higher one for 25. It found one for 1 of the 2 that had none.", "In 14 random cases with no spin in the narrower cells, VASP's r²SCAN+rVV10 gave the saddles' heights over their two ends within 0.008 eV of this program's on average (1.0% of their mean size), and 0.04 eV at worst."], "outcome": "The top is a saddle that was converged on DFT's forces, with a negative curvature along its mode. DFT relaxations from its two sides gave the structures before and after it. Those could stop at 0.05 eV/Å, so either may be a shelf and no true minimum.", "top_above_the_reactants_eV": {"covered": {"rev-vdW-DF2": 0.11, "r²SCAN+rVV10": 0.11, "optB88-vdW": 0.12, "RPBE": 0.17, "range": "0.06 eV, 47% of their mean size (0.01 eV without RPBE)"}, "clean": {"rev-vdW-DF2": 0.31, "r²SCAN+rVV10": 0.32, "optB88-vdW": 0.33, "RPBE": 0.39}}, "top_above_the_free_molecule_eV": {"covered": {"rev-vdW-DF2": -0.73, "r²SCAN+rVV10": -0.87, "optB88-vdW": -0.84, "RPBE": 0.12, "range": "0.99 eV, 155% of their mean size (0.14 eV without RPBE)", "signs": "differ, but only by RPBE's"}, "clean": {"rev-vdW-DF2": -0.53, "r²SCAN+rVV10": -0.7, "optB88-vdW": -0.54, "RPBE": 0.2}}, "top_above_the_products_eV": {"covered": {"rev-vdW-DF2": 1.11, "r²SCAN+rVV10": 1.29, "optB88-vdW": 1.1, "RPBE": 1.05, "range": "0.24 eV, 21% of their mean size (0.19 eV without RPBE)"}, "clean": {"rev-vdW-DF2": 1.39, "r²SCAN+rVV10": 1.55, "optB88-vdW": 1.39, "RPBE": 1.24}}, "reaction_energy_eV": {"covered": {"rev-vdW-DF2": -1.01, "r²SCAN+rVV10": -1.17, "optB88-vdW": -0.98, "RPBE": -0.88, "range": "0.29 eV, 29% of their mean size (0.19 eV without RPBE)", "signs": "agree"}, "clean": {"rev-vdW-DF2": -1.07, "r²SCAN+rVV10": -1.23, "optB88-vdW": -1.06, "RPBE": -0.86}}, "rise_of_the_top_from_the_clean_face_eV": {"rev-vdW-DF2": -0.2, "r²SCAN+rVV10": -0.17, "optB88-vdW": -0.3, "RPBE": -0.09, "range": "0.21 eV, 111% of their mean size (0.13 eV without RPBE)", "signs": "agree"}, "rates": {"about": "By transition-state theory, at kT/h over the highest in free energy of the top and the two sides, with no tunnelling, diffusion or count of equivalent paths. Where two fragments meet, a constant is per site, and is to be multiplied by both coverages. The adsorbate's atoms vibrate harmonically on a rigid slab, with imaginary modes and those under 50 cm⁻¹ raised to that, which understates the entropy of what is loosely bound. They leave out the layer's own vibrations and the entropy of its arrangements.", "°C": [200, 300, 400], "forward": {"rev-vdW-DF2_zero_point_change_to_the_top_eV": -0.16, "rev-vdW-DF2_prefactor_over_the_top_at_300_°C_per_s": "7.6e+12", "log10_rate_constant_per_s": {"rev-vdW-DF2": [13.0, 13.1, 13.1], "r²SCAN+rVV10": [13.0, 13.1, 13.1], "optB88-vdW": [13.0, 13.1, 13.1], "RPBE": [12.7, 12.8, 12.9], "range": [0.3, 0.3, 0.2], "range_without_RPBE": [0.0, 0.0, 0.0]}}, "backward": {"rev-vdW-DF2_zero_point_change_to_the_top_eV": -0.08, "rev-vdW-DF2_prefactor_over_the_top_at_300_°C_per_s": "2.5e+13", "log10_rate_constant_per_s": {"rev-vdW-DF2": [1.9, 4.0, 5.5], "r²SCAN+rVV10": [0.2, 2.6, 4.3], "optB88-vdW": [2.2, 4.3, 5.7], "RPBE": [3.0, 4.9, 6.2], "range": [2.8, 2.3, 1.9], "range_without_RPBE": [2.0, 1.7, 1.4]}}, "from_the_gas": {"about": "Of an ideal gas that is trapped at every collision, and then either leaves or takes this step, on 15 sites a nm². It assumes a free way to where the path begins, which may be a ready hole in the layer, so the real chance may be orders of magnitude lower.", "collisions_per_site_and_s_at_10_Pa": [12000.0, 11000.0, 10000.0], "log10_chance_per_collision_if_the_way_in_is_free": {"rev-vdW-DF2": [0.0, 0.0, 0.0], "r²SCAN+rVV10": [0.0, 0.0, 0.0], "optB88-vdW": [0.0, 0.0, 0.0], "RPBE": [-3.7, -3.7, -3.6], "range": [3.7, 3.7, 3.6], "range_without_RPBE": [0.0, 0.0, 0.0]}}}, "in_rev-vdW-DF2": {"apart": {"HCOOH*": "O to 1 Ru", "H*": "H to 3 Ru", "HCOO*": "O to 1 Ru (×2)"}, "along_the_path": {"before": {"eV_against_the_top_on_the_structures_mesh": -0.11, "parting_O4–H5_Å": 1.05, "bonded": "O to 1 Ru"}, "top": {"eV_against_the_top_on_the_structures_mesh": 0.0, "parting_O4–H5_Å": 1.32, "bonded": "O to 1 Ru"}, "after": {"eV_against_the_top_on_the_structures_mesh": -1.04, "parting_O4–H5_Å": 2.41, "bonded": "O to 1 Ru (×2); H to 2 Ru"}}, "at_the_top": {"bonds_to_the_slab_Å": {"O1–Ru(s)": [2.16]}, "own_bonds_Å": {"O1–C2": 1.26, "C2–H3": 1.11, "C2–O4": 1.27}, "bader_charge_e": -0.41, "bader_charges_e": {"O1": -1.14, "C2": 1.57, "H3": 0.06, "O4": -1.09, "H5": 0.19}, "work_function_eV": {"the_layer_alone": 3.98, "with_it": 3.88}, "wavenumbers_cm-1": "1019i 74 104 132 229 283 289 657 671 905 960 1291 1339 1558 2899", "to_the_nearest_spectators_Å": ["O1–H(l) 2.34", "O1–C(l) 3.21"], "structure_Å": "O1 0.00 0.00 2.16; C2 -0.01 -0.94 3.00; H3 0.02 -0.65 4.07; O4 -0.04 -2.19 2.77; H5 -0.07 -2.38 1.46; Ru(s) -0.04 -0.10 0.01; H(l) -0.73 2.18 2.61; C(l) 2.70 1.68 1.76"}}, "doubts": ["The barrier to getting through the layer from the gas has no estimate here, and may be what limits this step."], "run_times": ["a search for a fragment's layers with the learned potential PET-MAD (124 atoms): 1,649 s on 16 vCPUs (AMD EPYC).", "anneals by molecular dynamics, and relaxations with a learned potential, and not DFT (84 atoms): 85 s on one shared H100.", "relaxations with a learned potential, and not DFT (84 atoms): 1 s on one shared H100.", "rev-vdW-DF2 relaxation of a slab in our DFT code, 4 runs (84 atoms): 66 to 121 s each on 16 vCPUs (AMD EPYC).", "rev-vdW-DF2 single point on a slab in our DFT code, with a search for lower electronic states, 3 runs (84 to 89 atoms): 29 to 400 s each on 16 vCPUs (AMD EPYC, Intel Xeon).", "a search for a fragment's poses with the learned potential PET-MAD (69 atoms): 489 s on 16 vCPUs (AMD EPYC).", "a search for a step's saddles with the learned potential PET-MAD, 2 runs (69 to 89 atoms): 901 to 1,134 s each on 16 vCPUs (AMD EPYC, Intel Xeon).", "a search for a fragment's poses among spectators with the learned potential PET-MAD (89 atoms): 289 s on 16 vCPUs (AMD EPYC).", "rev-vdW-DF2 search for a saddle and its ends in our DFT code, with the learned potential PET-MAD choosing the steps (89 atoms): 2,417 s on 16 vCPUs (Intel Xeon).", "r²SCAN+rVV10 single point on a slab in our DFT code, with a search for lower electronic states, 2 runs (84 to 89 atoms): 136 to 188 s each on 16 vCPUs (AMD EPYC).", "optB88-vdW single point on a slab in our DFT code, with a search for lower electronic states, 2 runs (84 to 89 atoms): 49 to 96 s each on 16 vCPUs (AMD EPYC, Intel Xeon).", "RPBE single point on a slab in our DFT code, with a search for lower electronic states, 2 runs (84 to 89 atoms): 37 to 66 s each on 16 vCPUs (AMD EPYC, Intel Xeon).", "rev-vdW-DF2 force constants of an adsorbate by finite differences in our DFT code (89 atoms): 1,042 s on 16 vCPUs (Intel Xeon)."]}